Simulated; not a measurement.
{"formula": "Ti5Se8", "space_group": "C2/m", "property": "vacancy", "of": {"defect": "Ti vacancy", "site": ["Ti", "2a", 0, 0, 0], "charge": 0}, "method": {"name": "r²SCAN supercell, relaxed in a fixed cell", "program": "dft", "known_error": "In 25 pure metals the vacancy's energy was 0.3 eV from the measured one on average and up to 1.1 eV off; no alloy or metallic compound was checked, and of magnetic compounds only two oxides, whose O vacancies were 0.3 and 0.9 eV too high."}, "notes": ["It is in an antiferromagnetic supercell of 78 atoms that repeats every 11.3 Å.", "In the compound the chemical potential of Ti is at most its element's, and wherever it is lower, the vacancy costs less by as much.", "An element's sites are numbered in the order in which the structure lists them.", "The remaining notes are on the crystal's structure and ground state.", "Without a U, r²SCAN can turn an insulating sulfide or selenide with moments into a metal, as r²SCAN did GaV₄S₈ in our tests, though most such metals had no gap in HSE06 either.", "r²SCAN can give a metal moments that are too large, or that the real one lacks, and can choose the wrong order."], "caution": "Some of these results are doubtful; see the notes after them.", "values": {"formation_energy_with_its_atom_put_in_its_element_eV": 2.11, "the_same_with_no_atom_moved_eV": 2.5, "element_as": "ω-Ti (space group P6/mmm, lower in r²SCAN than its usual form)", "change_of_net_moment_muB": 1.1}, "structure": {"cell": {"a": 11.985, "b": 7.278, "c": 8.583, "beta": 133.26}, "sites": [["Ti", "2a", 0, 0, 0], ["Ti", "4h", 0, 0.2788, 0.5], ["Ti", "4i", 0.2522, 0, 0.0124], ["Se", "4i", 0.035, 0, 0.3329], ["Se", "4i", 0.4571, 0, 0.6769], ["Se", "8j", 0.2079, 0.2511, 0.1724]], "relaxed_in": "r²SCAN", "starting_structure": "a calculated one, made by putting other elements into a structure from the Materials Project or the Crystallography Open Database and relaxing it with the learned potential PET-OMat"}, "ground_state": {"method": "r²SCAN", "program": "dft", "energy_above_hull_meV_per_atom": 0, "magnetic_order": "antiferromagnetic"}, "notes_on_the_results": {"notes": ["Those differ slightly, which adds to the error of any difference between the runs, and can by itself fail a check.", "Of the sites that DFT relaxed, the cheapest is Ti1.", "Relaxing moves the nearest atoms: 6 Se by under 0.01 Å on average; 2 Ti by 0.02 Å outwards.", "A learned potential (PET-OMat) gave DFT its first guesses, and found no other low minimum by pushing the atoms around this vacancy. Also relaxed: Ti2, 1.04 eV higher (its largest move is Ti's 0.18 Å). That comparison is only on the relaxation's coarser k-points. A further site was relaxed only with that potential, which puts Ti3 higher, though it can misrank them."]}, "run_times": {"this_property": ["The learned potential PET-OMat, relaxations of a supercell with a vacancy (77 atoms, 3 defect positions): 36 s on 16 vCPUs (AMD EPYC).", "r²SCAN relaxation in a fixed cell, 2 runs (77 atoms, 12 k-points, spin-polarised): 3.2 min (5 steps) and 7.4 min (7 steps) on 16 vCPUs (AMD EPYC).", "r²SCAN single point, 5 runs (spin-polarised): from 48 s (26 atoms, 36 k-points) to 8.0 min (77 atoms, 100 k-points) on 16 vCPUs (AMD EPYC), summing to 16 min.", "r²SCAN relaxation in a fixed cell, with its SCF unconverged (78 atoms, 12 k-points, spin-polarised): 42 min on 16 vCPUs (AMD EPYC).", "r²SCAN relaxation in a fixed cell (78 atoms, 12 k-points, spin-polarised, 5 steps): 1.8 h on 32 vCPUs (AMD EPYC).", "Together these used 75 vCPU-hours.", "Its runs, timed or not, include those on the perfect crystal, but not any shared ones behind its element's energy."]}}